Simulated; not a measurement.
{"formula": "SrCeMoN4", "space_group": "P2_1/m", "property": "spin–orbit splittings at the band edges", "method": {"name": "r²SCAN with spin–orbit coupling", "program": "dft", "known_error": "In our tests on 11 semiconductors with no atom heavier than tellurium, r²SCAN's split-off energies were typically 5% under the measured ones (in Carrier and Wei, arXiv:cond-mat/0403409), while its gaps are usually too narrow, and its spin splittings have had only one test against measurement (Sakano et al., arXiv:1205.3005)."}, "notes": ["The bands, and so the gap, were made self-consistent with spin–orbit coupling, with no atom moved.", "The crystal has an inversion, which with time reversal keeps every level twofold, so no band's spins are split.", "Coordinates of k are in the reciprocal axes of the conventional cell.", "The remaining notes are on the crystal's structure and ground state.", "The gap in r²SCAN is typically 20 to 30% too narrow, by our tests."], "values": {"r²SCAN_gap_without_the_coupling_eV": 1.3, "r²SCAN_gap_with_the_coupling_eV": 1.24, "valence_top_at": "near k = (0.46, 0, −0.12)", "conduction_bottom_at": "near k = (0.46, 0, −0.12)", "valence_spin_splitting_meV": 0, "valence_spin_splitting_coefficient_α_eV_Å": 0, "conduction_spin_splitting_meV": 0, "conduction_spin_splitting_coefficient_α_eV_Å": 0}, "structure": {"cell": {"a": 6.028, "b": 5.894, "c": 7.053, "beta": 107.5}, "sites": [["Sr", "2e", 0.213, 0.25, 0.4295], ["Ce", "2e", 0.2963, 0.25, 0.9541], ["Mo", "2e", 0.7556, 0.25, 0.8203], ["N", "2e", 0.9561, 0.25, 0.0685], ["N", "2e", 0.9619, 0.25, 0.6715], ["N", "4f", 0.4511, 0.5068, 0.2083]], "relaxed_in": "r²SCAN", "starting_structure": "a calculated one from the Alexandria database"}, "ground_state": {"method": "r²SCAN", "program": "dft", "energy_above_hull_meV_per_atom": 76, "magnetic_order": "none"}, "notes_on_the_results": {"notes": ["Without the coupling, neither edge is a threefold level that lies clear of the other bands, so no split-off energy is given."]}, "run_times": {"this_property": ["r²SCAN+SOC single point with band energies (14 atoms, 40 k-points, with a search for the band edges over many further k-points): 21 s on 16 vCPUs (Intel Xeon)."]}}